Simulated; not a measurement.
{"formula": "LiBa2AgO4", "space_group": "P4/mmm", "property": "relaxed structure and formation energy", "method": {"name": "r²SCAN", "program": "dft", "known_error": "On oxides and halides in our tests, it missed measured formation enthalpies by 0.07 eV per atom and volumes by 1% on average. Its competing phases and elements may have used any of our builds. Put on one zero, their energies agreed within 0.13 meV per atom in nine of ten, but about one magnetic run in fifty ended in another state."}, "notes": ["A learned potential took the relaxation's first steps, and DFT finished it. No distortion of lower symmetry was looked for, except any that an order of spins or orbitals brings, so the crystal may be unstable against one.", "The hull is built from a list of measured and predicted phases of these elements, in the same method. Most of those were relaxed by a learned potential and then loosely by DFT, which in a few left the potential's cell as it was.", "In our tests the cohesive energies of 22 transition metals missed by 0.4 eV per atom on average, and a compound carries its elements' errors in proportion.", "The formation energy is relative to bcc Li, fcc Ag, bcc Ba and O₂ molecules.", "Our list of phases has no other structure of this formula, so none was compared.", "In our tests on oxides and fluorides of Cu or Ag that is beyond divalent, the gap in r²SCAN was typically 45 to 65% narrower than HSE06's, which may itself be too wide."], "values": {"formation_energy_eV_per_atom": -1.909, "energy_above_hull_meV_per_atom": 30, "cohesive_energy_eV_per_atom": 4.39, "band_gap_eV": 0.96, "gap_is_direct": true, "least_direct_gap_eV": 0.96, "density_g_per_cm3": 5.89, "volume_Å3_per_atom": 15.98, "magnetic_order": "none", "dimensions_of_bonding": 3, "is_polar": false, "nearest_neighbours_Å": {"Ag–O": 2.03, "Li–O": 2.12, "Ba–O": 2.78}, "neighbours": {"Li": "4 O at 2.12 Å [LiO₄ square]", "Ag": "4 O at 2.03 Å [AgO₄ square]", "Ba": "8 O at 2.78 Å [distorted BaO₈ cube]", "O": "1 Ag at 2.03 Å, 1 Li at 2.12 Å and 4 Ba at 2.78 Å"}, "shortest_distances_of_other_pairs_Å": {"Li–Ba": 3.47, "Ag–Ba": 3.47, "Li–Li": 3.71, "Ag–Ag": 3.71, "Ba–Ba": 3.71}, "lowest_mixture_of_other_formulas": [{"formula": "Ba2AgO3", "space_group": "Immm", "share_of_atoms": 0.6, "formation_energy_eV_per_atom": -2.044, "structure_is_by_analogy": true}, {"formula": "Li3AgO3", "space_group": "P4_2/mnm", "share_of_atoms": 0.175, "formation_energy_eV_per_atom": -1.434, "structure_is_by_analogy": true}, {"formula": "BaO2", "space_group": "I4/mmm", "share_of_atoms": 0.15, "formation_energy_eV_per_atom": -2.087, "structure_is_from": "the Materials Project"}, {"formula": "Li2O", "space_group": "Fm-3m", "share_of_atoms": 0.075, "formation_energy_eV_per_atom": -1.982, "structure_is_from": "the Materials Project"}], "energy_above_that_mixture_meV_per_atom": 30}, "structure": {"cell": {"a": 5.87, "c": 3.711}, "sites": [["Li", "1a", 0, 0, 0], ["Ag", "1c", 0.5, 0.5, 0], ["Ba", "2e", 0, 0.5, 0.5], ["O", "4j", 0.2552, 0.2552, 0]], "relaxed_in": "r²SCAN", "before_relaxation": {"source": "a calculated one, made by putting other elements into a structure from the Materials Project or the Crystallography Open Database and relaxing it with the learned potential PET-OMat", "space_group": "P4/mmm", "cell": {"a": 5.937, "c": 3.766}, "sites": [["Li", "1a", 0, 0, 0], ["Ag", "1c", 0.5, 0.5, 0], ["Ba", "2e", 0, 0.5, 0.5], ["O", "4j", 0.2551, 0.2551, 0]]}}, "notes_on_the_results": {"notes": ["Through its 4 O, Li shares edges with 8 Ba, and corners with 4 Ag. Through its 4 O, Ag shares edges with 8 Ba, and corners with 4 Li. Through its 8 O, Ba shares faces with 2 Ba, edges with 4 Li, 4 Ag and 4 Ba, and corners with 8 Ba.", "No lower state came from starting with parallel or opposed spins.", "The band gap is direct, at M."]}, "run_times": {"relaxation_and_ground_state": ["r²SCAN single point, 5 runs: from 5 s (8 atoms, 48 k-points, light settings) to 19 s (16 atoms, 36 k-points, spin-polarised, light settings) on 4 vCPUs (Intel Xeon), summing to 61 s.", "r²SCAN relaxation (8 atoms, 72 k-points, 4 steps): 10 s on 4 vCPUs (Intel Xeon).", "r²SCAN single point with band energies, 2 runs (8 atoms, 72 k-points): 6 s (bands at 11 k-points) and 12 s (bands at 73 k-points) on 4 vCPUs (Intel Xeon).", "Together these used 5.9 vCPU-minutes."]}}